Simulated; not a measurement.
{"property": "core-level binding energies and their shifts (XPS)", "surface": "bare Mo(110)", "species": "Zr(NEtMe)4 (tetrakis(ethylmethylamido)zirconium), adsorbed whole. 3 of its N are each bonded to 1 Mo of the surface.", "structure_from": "r²SCAN+rVV10 in our DFT code relaxed it, after a search with a learned potential. It's the lowest structure found in which the adsorbate stays whole, and its reactions, which may lead lower, weren't searched for. In that functional it lies at -3.88 eV from the clean slab and the free adsorbate.", "series": ["Core levels after adsorption of compounds of Zr on bare Mo(110), changing the ligands", "Core levels after adsorption of Zr(NEtMe)4 on the close-packed faces of bare metals, changing the metal", "Core levels after adsorption of Zr(NEtMe)4 on the metals, nitrides and oxides that meet in selective deposition, changing the surface"], "slab": "The slab was cut from the bulk crystal, with 4 atomic layers. The lowest 2 are held at the bulk's places. Its pattern was then repeated in a wider cell. Here its cell has 88 Mo, Zr, 12 C, 4 N and 32 H in all, on 1.54 nm², which makes 0.65 of the added species per nm².", "definition": "A binding energy is the energy that takes one electron out of that atom's core shell, with the other electrons relaxed and the nuclei held, as in the main line of an X-ray photoelectron spectrum (XPS). It counts from the Fermi level. For a shift from a gas, the clean face's work function is added. A shift is this line less the other, so that a positive one is a higher binding energy. Its initial-state part is the change in the depth of the shell's Kohn–Sham level without a hole, and its final-state part is the rest, which is negative where the hole is better screened. Satellites, multiplets and vibrations are left out.", "method": "Plane-wave PAW DFT in VASP 6.6.1, in r²SCAN, RPBE and PBEsol, all on that one structure, with a cutoff of 450 eV, real-space projectors, Gaussian smearing of 0.15 eV, a shifted 3×3 mesh, and the Coulomb kernel cut off across the vacuum. The PAW files are Mo_sv, Zr_sv, C, N_GW and H. Each energy is the difference of two self-consistent total energies, with and without the hole (ΔSCF). The hole is spherical and has no spin, and the rest of the core is frozen. The runs have no spin. The electron goes to the Fermi level. Our own classical correction, for a charge and its mirror image with the calculated dipole, takes out the repulsion of the hole's periodic images. Charges are Bader's, from critic2, and count the hole's own. They're only a rough guide to a shift, since a hole makes its atom's basin swell, and the border between two atoms of one element moves easily. So a species' gain of Bader electrons overstates what the hole draws from the slab, most of all where its atom is bonded to the surface. A bond here is a distance within about 0.4 Å of the sum of two covalent radii.", "scale": "The calculation gives only differences, so each functional is made to match one measured line of each element, which no shift depends on: Zr 3d5/2 at 178.8 eV from the Fermi level in zirconium (as given by the X-Ray Data Booklet); N 1s at 405.52 eV in NH3 gas (as given by Jana and Herbert, 2023); C 1s at 290.84 eV in CH4 gas (as given by Wang and Chong, 2025); Mo 3d5/2 at 227.9 eV from the Fermi level in molybdenum (as given by the X-Ray Data Booklet).", "known_errors": "Our lab check was on faces of metals, clean and with atoms or small molecules. r²SCAN missed 19 measured shifts of the substrate's own top atoms by 0.07 eV on average, or 20% of their mean size (RPBE by 0.06 eV and PBEsol by 0.06 eV), and by 0.1 at most, and had the right sign in 15 of the 15 of 0.2 eV or more. It missed 34 binding energies by 0.20 eV on average, or 0.05% (RPBE by 0.26 eV and PBEsol by 0.27 eV), and by 0.7 at most. In a change of those from one species or surface to another it missed by 0.29 eV, or 23% of the changes' mean size. That met our own marks. It had no case like this one, with such a species on this sort of substrate, so these values' errors may be larger. A transition metal's own line in a compound is less sure: r²SCAN missed 6 measured shifts of Ti, Cr, Fe and Co between gases by 0.45 eV on average, or 18% (HSE06 by 0.30 eV). The scale of Zr is set in a metallic crystal, and carries over to other materials less well. On such scales r²SCAN's binding energies of gases were off from measurements by -0.1 to +0.1 eV for Sn, -1.2 to -0.3 eV for Ti, -1.1 to -0.3 eV for Cr, +0.3 to +0.4 eV for Fe and +0.2 to +0.9 eV for Co (at most 0.3%), and no other element was tested. A distance between such a line and another element's has that error too, and shifts between like compounds should be surer. On the molecules by which we chose the PAW files, r²SCAN's shifts differed on average from those of all-electron PySCF, whose whole core relaxes, by 0.05 eV for Zr (2%; 4 molecules; 0.05 eV in the final-state part alone), 0.04 eV for N (1%; 8 molecules; 0.02 eV in the final-state part alone), 0.05 eV for C (1%; 10 molecules; 0.03 eV in the final-state part alone) and 0.17 eV for Mo (3%; 4 molecules; 0.04 eV in the final-state part alone). In tests on Al, Cu or Ru, a line moved by 0.02 eV on average and 0.07 at most with the holes twice as far apart, at the same coverage (6 holes, in PBEsol); by 0.01 eV on average and 0.02 at most with a finer k-mesh (6 holes, in PBEsol); by 0.04 eV on average and 0.14 at most with a cutoff of 600 eV and exact projectors (6 holes, in r²SCAN). At the top of a tall species the holes' distance moved one by 0.11 eV. No thicker slab of a metal was tested. No shift of a surface species from a free molecule was checked against measurements, and such a one also has the error of the face's vacuum level. The lines are for this coverage, and include the field of the species in the other cells. In three PBEsol tests outside metals, a quarter of the coverage moved a line by 0.14 to 0.37 eV, or 14 to 27% of the species' change to the vacuum level. A line also depends on its structure: bonds 0.02 Å shorter moved one molecule's Hf 4f by 0.22 eV.", "substrate": {"about": "Its own lines are of a hole in a supercell of 64 atoms of the bulk crystal, at the slab's calculated lattice. The scales' crystals have lattices of their own, so even a pure metal's line can differ a little from the one that sets its scale.", "binding_energy_eV": {"Mo 3d5/2": {"r²SCAN": 227.9, "RPBE": 227.9, "PBEsol": 227.9}}, "clean_face's_work_function_eV": {"r²SCAN": 4.63, "RPBE": 4.45, "PBEsol": 4.74}, "work_function_with_the_species_in_r²SCAN_eV": 3.15}, "lines": [{"line": "Zr 3d5/2", "atom": "Zr1", "which_is": "Zr in Zr(NEtMe)4, bonded to 4 N", "atoms_like_it_with_itself": 1, "bond_lengths_ang": {"N": [2.11, 2.19, 2.21, 2.23]}, "height_over_the_clean_face's_outermost_heavy_atom_ang": 2.7, "binding_energy_eV": {"r²SCAN": 180.03, "RPBE": 179.93, "PBEsol": 179.85}, "shifts": [{"from": "free Zr(NEtMe)4's Zr bonded to 4 N", "eV": {"r²SCAN": -0.49, "RPBE": -0.58, "PBEsol": -0.28}, "initial-state_part_in_r²SCAN_eV": 2.1, "final-state_part_in_r²SCAN_eV": -2.59}], "in_r²SCAN": {"bader_charge_without_and_with_the_hole_e": [2.12, 1.76], "species'_gain_of_bader_electrons_with_the_hole": 1.11, "correction_for_the_hole's_images_already_included_eV": 0.0}}, {"line": "N 1s", "atom": "N2", "which_is": "N in Zr(NEtMe)4, bonded to 2 C and Zr, and to Mo of the surface", "atoms_like_it_with_itself": 3, "bond_lengths_ang": {"C": [1.47, 1.47], "Zr": [2.19], "surface Mo": [2.32]}, "height_over_the_clean_face's_outermost_heavy_atom_ang": 2.5, "binding_energy_eV": {"r²SCAN": 398.55, "RPBE": 398.57, "PBEsol": 398.71}, "shifts": [{"from": "free Zr(NEtMe)4's N bonded to 2 C and Zr", "eV": {"r²SCAN": 0.53, "RPBE": 0.42, "PBEsol": 0.62}, "initial-state_part_in_r²SCAN_eV": 2.61, "final-state_part_in_r²SCAN_eV": -2.08}], "in_r²SCAN": {"bader_charge_without_and_with_the_hole_e": [-1.26, -1.21], "species'_gain_of_bader_electrons_with_the_hole": 0.62, "range_of_the_like_atoms'_initial-state_shifts_from_this_one_eV": [-0.01, 0.14], "correction_for_the_hole's_images_already_included_eV": -0.01}}, {"line": "C 1s", "atom": "C3", "which_is": "C in Zr(NEtMe)4, bonded to 2 H, N and C", "atoms_like_it_with_itself": 4, "bond_lengths_ang": {"H": [1.09, 1.13], "N": [1.47], "C": [1.53]}, "height_over_the_clean_face's_outermost_heavy_atom_ang": 2.8, "binding_energy_eV": {"r²SCAN": 285.62, "RPBE": 285.56, "PBEsol": 285.55}, "shifts": [{"from": "free Zr(NEtMe)4's C bonded to 2 H, N and C", "eV": {"r²SCAN": -0.53, "RPBE": -0.69, "PBEsol": -0.51}, "initial-state_part_in_r²SCAN_eV": 1.93, "final-state_part_in_r²SCAN_eV": -2.46}], "in_r²SCAN": {"bader_charge_without_and_with_the_hole_e": [0.33, -0.76], "species'_gain_of_bader_electrons_with_the_hole": 0.57, "range_of_the_like_atoms'_initial-state_shifts_from_this_one_eV": [-0.34, 0.12], "correction_for_the_hole's_images_already_included_eV": -0.01}}, {"line": "N 1s", "atom": "N4", "which_is": "N in Zr(NEtMe)4, bonded to 2 C and Zr", "atoms_like_it_with_itself": 1, "bond_lengths_ang": {"C": [1.45, 1.45], "Zr": [2.11]}, "height_over_the_clean_face's_outermost_heavy_atom_ang": 4.8, "doubt": "With a hole in every cell the work function is under 2 eV, so the species probably draws too many electrons. In one such test, putting the holes twice as far apart cut those by 30%, and the line by 0.11 eV. The hole draws much of an electron from the slab, although it lies over 4 Å above the surface. That state may be weak in a spectrum, whose main line would then lie higher.", "binding_energy_eV": {"r²SCAN": 398.03, "RPBE": 398.02, "PBEsol": 398.18}, "shifts": [{"from": "free Zr(NEtMe)4's N bonded to 2 C and Zr", "eV": {"r²SCAN": 0.02, "RPBE": -0.13, "PBEsol": 0.09}, "initial-state_part_in_r²SCAN_eV": 1.63, "final-state_part_in_r²SCAN_eV": -1.61}], "in_r²SCAN": {"bader_charge_without_and_with_the_hole_e": [-1.29, -1.2], "species'_gain_of_bader_electrons_with_the_hole": 0.71, "correction_for_the_hole's_images_already_included_eV": -0.1}}, {"line": "C 1s", "atom": "C5", "which_is": "C in Zr(NEtMe)4, bonded to 3 H and N", "atoms_like_it_with_itself": 4, "bond_lengths_ang": {"H": [1.09, 1.1, 1.11], "N": [1.47]}, "height_over_the_clean_face's_outermost_heavy_atom_ang": 2.9, "binding_energy_eV": {"r²SCAN": 285.59, "RPBE": 285.51, "PBEsol": 285.47}, "shifts": [{"from": "free Zr(NEtMe)4's C bonded to 3 H and N (the mean of 4 such atoms, at 290.77 eV in r²SCAN, which lie from 290.72 to 290.89)", "eV": {"r²SCAN": -0.55, "RPBE": -0.73, "PBEsol": -0.53}, "initial-state_part_in_r²SCAN_eV": 1.77, "final-state_part_in_r²SCAN_eV": -2.32}], "in_r²SCAN": {"bader_charge_without_and_with_the_hole_e": [0.31, -0.8], "species'_gain_of_bader_electrons_with_the_hole": 0.55, "range_of_the_like_atoms'_initial-state_shifts_from_this_one_eV": [-0.11, 0.21], "correction_for_the_hole's_images_already_included_eV": -0.01}}, {"line": "C 1s", "atom": "C6", "which_is": "C in Zr(NEtMe)4, bonded to 3 H and C", "atoms_like_it_with_itself": 4, "bond_lengths_ang": {"H": [1.09, 1.09, 1.09], "C": [1.53]}, "height_over_the_clean_face's_outermost_heavy_atom_ang": 4.3, "doubt": "The hole draws much of an electron from the slab, although it lies over 4 Å above the surface. That state may be weak in a spectrum, whose main line would then lie higher.", "binding_energy_eV": {"r²SCAN": 285.44, "RPBE": 285.42, "PBEsol": 285.36}, "shifts": [{"from": "free Zr(NEtMe)4's C bonded to 3 H and C", "eV": {"r²SCAN": -0.01, "RPBE": -0.18, "PBEsol": 0.01}, "initial-state_part_in_r²SCAN_eV": 1.69, "final-state_part_in_r²SCAN_eV": -1.7}], "in_r²SCAN": {"bader_charge_without_and_with_the_hole_e": [-0.04, -1.12], "species'_gain_of_bader_electrons_with_the_hole": 0.54, "range_of_the_like_atoms'_initial-state_shifts_from_this_one_eV": [-0.09, 0.13], "correction_for_the_hole's_images_already_included_eV": -0.06}}, {"line": "Mo 3d5/2", "atom": "Mo7", "which_is": "surface Mo bonded to 10 Mo, and to N of the species", "atoms_like_it_with_itself": 3, "bond_lengths_ang": {"Mo": "2.72 to 3.20", "species N": [2.32]}, "height_over_the_clean_face's_outermost_heavy_atom_ang": 0.2, "binding_energy_eV": {"r²SCAN": 227.78, "RPBE": 227.76, "PBEsol": 227.77}, "shifts": [{"from": "the substrate's own line", "eV": {"r²SCAN": -0.12, "RPBE": -0.13, "PBEsol": -0.12}, "initial-state_part_in_r²SCAN_eV": 0.0, "final-state_part_in_r²SCAN_eV": -0.12}], "in_r²SCAN": {"bader_charge_without_and_with_the_hole_e": [0.11, -0.34], "range_of_the_like_atoms'_initial-state_shifts_from_this_one_eV": [-0.06, 0.0], "correction_for_the_hole's_images_already_included_eV": 0.0}}], "agreement_of_the_functionals": {"shifts_whose_sign_they_agree_on": 5, "shifts_whose_sign_they_disagree_on": 0, "other_shifts_within_0.1_eV_of_zero_in_one_or_more": 2, "their_mean_span": "0.18 eV, or 57% of the shifts' mean size"}, "clean_face's_top_atoms'_binding_energies_in_r²SCAN_eV": ["Mo bonded to 10 Mo, 0.0 Å deep: 227.71", "Mo bonded to 14 Mo, 2.1 Å deep: 228.03"], "structure": {"about": "In Å, with z along the outward normal. The atoms with lines are numbered, and the rest of the species and the slab's nearest atoms follow.", "cell_ang": [[12.963, 0.0, 0.0], [-6.1, 11.862, 0.0], [0.0, 0.0, 25.0]], "atoms": ["Zr1 0.00 0.00 0.00", "N2 -0.83 2.02 -0.25", "C3 3.21 0.16 0.11", "N4 -0.10 0.13 2.10", "C5 2.39 -2.05 0.19", "C6 3.58 0.17 1.59", "Mo7 -0.71 1.57 -2.52", "N 2.08 -0.70 -0.28", "H 2.69 0.35 2.20", "H 4.04 -0.76 1.91", "H 4.29 0.98 1.77", "H 4.13 -0.18 -0.43", "H 3.01 1.18 -0.22", "H 2.40 -2.13 1.28", "H 1.69 -2.79 -0.20", "H 3.40 -2.36 -0.16", "C 0.63 1.43 4.13", "C -0.47 1.11 3.11", "C 0.14 -1.17 2.69", "H 1.52 1.81 3.64", "H 0.90 0.55 4.72", "H 0.27 2.19 4.83", "H -1.36 0.77 3.65", "H -0.74 2.04 2.60", "H 1.03 -1.20 3.33", "H 0.29 -1.93 1.91", "H -0.72 -1.51 3.29", "C 1.30 3.10 0.60", "C -0.17 3.23 0.27", "C -2.23 2.10 0.18", "H 1.90 2.95 -0.30", "H 1.47 2.28 1.31", "H 1.66 4.03 1.05", "H -0.70 3.55 1.18", "H -0.33 4.09 -0.42", "H -2.33 2.07 1.27", "H -2.83 1.28 -0.23", "H -2.70 3.04 -0.17", "C -3.30 -1.26 1.45", "C -2.94 -1.39 -0.03", "N -1.53 -1.59 -0.37", "C -1.19 -2.96 0.04", "H -4.37 -1.05 1.54", "H -2.73 -0.45 1.91", "H -3.10 -2.18 2.00", "H -3.31 -0.49 -0.55", "H -3.52 -2.26 -0.44", "H -1.84 -3.70 -0.50", "H -1.42 -3.15 1.09", "H -0.15 -3.20 -0.15", "Mo -1.47 -3.88 -2.69", "Mo 4.29 -0.03 -2.69", "Mo -0.30 4.29 -2.70", "Mo -1.07 -1.14 -2.57", "Mo 1.61 -0.64 -2.54", "Mo -3.80 -1.69 -2.67", "Mo 1.96 2.09 -2.72", "Mo -3.40 1.04 -2.74", "Mo 1.23 -3.33 -2.74", "Mo 3.91 -2.77 -2.73", "Mo -2.99 3.74 -2.72", "Mo -1.83 2.64 -4.83", "Mo 0.43 0.46 -4.83", "Mo -4.49 -7.06 -2.71", "Mo -4.14 -4.39 -2.70", "Mo -2.21 -0.04 -4.81", "Mo 0.82 3.16 -4.82", "Mo -2.22 -9.20 -2.71", "Mo -1.84 -6.54 -2.69"]}, "run_times": ["the ground state of a slab in VASP, in PBEsol and then RPBE and then r²SCAN (137 atoms): 7,337 s on 16 vCPUs (Intel Xeon).", "a core hole of a slab in VASP, in PBEsol and then RPBE and then r²SCAN, 7 runs (137 atoms): 5,924 to 8,579 s each on 16 vCPUs (AMD EPYC, Intel Xeon)."]}